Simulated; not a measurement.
{"formula": "RhZnGa4", "space_group": "I4/mcm", "property": "electric field gradients and quadrupole couplings", "method": {"name": "r²SCAN", "program": "dft", "known_error": "In our tests on 74 crystals, 83 quadrupole couplings of various elements lay typically 10% from the measured ones, and within 25% four times in five, though small ones can be far off."}, "notes": ["The gradients are for atoms at rest. Vzz is the tensor's principal value of largest size. A coupling is the size of eQVzz/h, for the isotope's tabulated quadrupole moment Q (Stone, IAEA, INDC(NDS)-0833, 2021)."], "caution": "Some of these results are doubtful; see the notes after them.", "structure": {"cell": {"a": 6.274, "c": 9.888}, "sites": [["Rh", "4a", 0, 0, 0.25], ["Zn", "4c", 0, 0, 0], ["Ga", "16l", 0.1509, 0.6509, 0.1401]], "relaxed_in": "r²SCAN", "starting_structure": "a calculated one from the Alexandria database"}, "values": {"sites": {"Rh": {"Vzz_1e21_V_per_m2": null}, "Zn": {"Vzz_1e21_V_per_m2": -8.93, "asymmetry": 0.0, "isotope": "67Zn", "quadrupole_coupling_size_MHz": 26.3, "highest_NQR_line_MHz": 7.9}, "Ga": {"Vzz_1e21_V_per_m2": -4.66, "asymmetry": 0.81, "Vzz_axis": "at right angles to c", "isotope": "69Ga", "quadrupole_coupling_size_MHz": 19.3, "highest_NQR_line_MHz": 10.6}}}, "ground_state": {"method": "r²SCAN", "program": "dft", "energy_above_hull_meV_per_atom": 29, "magnetic_order": "none"}, "notes_on_the_results": {"notes": ["In 10²¹ V/m², Vzz comes out as −0.32 (asymmetry 0.00) at Rh. That isn't given as a value, since it changes much with the k-points.", "By Löwdin's projections, Ga's p orbital along the axis of Vzz holds 0.80 electrons, and the two across it 0.66 each on average. These counts move charge from anions to cations, so they compare only between sites with like neighbours, and to about 0.03 electron. In our tests an imbalance of under 0.2 electron followed the gradient poorly.", "At Zn, a coarser mesh of k-points may change the gradient by up to a quarter, or by 0.04 × 10²¹ V/m² where it is small.", "Where the asymmetry is near 1, Vzz's sign and axis say little."]}, "run_times": {"this_property": ["r²SCAN single point with electric field gradients (12 atoms, 10×10×10 k-mesh): 13 s on 16 vCPUs (AMD EPYC).", "r²SCAN single point with electric field gradients (12 atoms, 8×8×8 k-mesh): 29 s on 4 vCPUs (AMD EPYC).", "r²SCAN single point (12 atoms, 8×8×8 k-mesh): 34 s on 4 vCPUs (AMD EPYC).", "Together these used 7.7 vCPU-minutes."]}}